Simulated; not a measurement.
{"formula": "Mo5Ge3", "space_group": "P6_3/mcm", "property": "an error bar on a formation energy", "method": {"name": "BEEF-vdW's ensemble, starting from the crystal as relaxed in r²SCAN", "program": "VASP 6.6.1", "settings": {"compare": "elements"}, "run_in": "BEEF-vdW", "as_run": ["Energies in BEEF-vdW, by VASP. Each spread is one standard deviation over its ensemble of functionals, with the structures and densities held.", "The crystal was relaxed again in BEEF-vdW, from its ground state's magnetic order, and its volume grew by 2.1% and it lost its moments."], "by_quantity": ["formation energy: BEEF-vdW, with its ensemble's spread"], "in_general": "The crystal, its elements and competing phases are relaxed in BEEF-vdW, which has an ensemble of variants (Wellendorff et al., 2012). All variants are GGAs with the same dispersion, so their spread misses shared errors. Of our 124 nonmagnetic compounds, 65% had a measured enthalpy within one spread. BEEF-vdW's formation enthalpies averaged 0.18 eV per atom too shallow for insulators, 0.12 for carbides, nitrides and borides, and about right for intermetallics. VASP gives the energies, their parts, forces and stresses, and ASE makes the ensemble's members from the parts. Our own scripts step the structures to their minima, take differences between phases, and work out the members' spread and shares."}, "notes": ["Energies in BEEF-vdW, by VASP. Each spread is one standard deviation over its ensemble of functionals, with the structures and densities held.", "It wasn't set against any competing phase.", "All the ensemble's functionals are GGAs, so its spread leaves out what a U or exact exchange would do to d or f electrons with moments. Our 124 test compounds had no moments."], "values": {"formation_energy_in_BEEF-vdW_in_eV_per_atom": 0.01, "spread_of_the_formation_energy_over_BEEF-vdW's_ensemble_in_eV_per_atom": 0.119}, "structure": {"cell": {"a": 7.419, "c": 5.108}, "sites": [["Mo", "4d", "1/3", "2/3", 0], ["Mo", "6g", 0.2321, 0, 0.25], ["Ge", "6g", 0.6061, 0, 0.25]], "relaxed_in": "r²SCAN", "starting_structure": "a calculated one from the Materials Project"}, "notes_on_the_results": {"notes": ["The crystal was relaxed again in BEEF-vdW, from its ground state's magnetic order, and its volume grew by 2.1% and it lost its moments.", "Formation energy: 0.010 eV per atom, with a spread of 0.119, from bcc Mo (space group Im-3m) and Ge (space group Fd-3m)."], "on_the_method": {"uncertainty_of_the_calculation": {"formation energy": "0.12 eV per atom"}}}, "run_times": {"this_calculation": ["VASP, BEEF-vdW single point, 4 runs (16 atoms): from 2.0 min (36 k-points, spin-polarised, light settings) to 7.7 min (216 k-points, spin-polarised) on 32 vCPUs, summing to 20 min.", "The learned potential PET-OMat, finite-difference Hessian to precondition DFT's relaxation (16 atoms): 11 s on 4 vCPUs (AMD EPYC).", "VASP, BEEF-vdW relaxation (16 atoms, 96 k-points, 3 steps): 5.2 min on 32 vCPUs (AMD EPYC).", "VASP, BEEF-vdW single point with its error ensemble (16 atoms, 216 k-points): 3.1 min on 32 vCPUs (Intel Xeon).", "VASP, BEEF-vdW single point with its error ensemble, 2 runs: 14 s (1 atom, 19×19×19 k-mesh) and 20 s (2 atoms, 13×13×13 k-mesh) on 16 vCPUs (AMD EPYC).", "Together these used 15 vCPU-hours."]}}